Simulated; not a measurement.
{"formula": "NaRh2O4", "space_group": "Pnma", "property": "optical response and colour of a metal", "method": {"name": "r²SCAN", "program": "dft", "known_error": "In our tests on 21 metals, its reflectance near 633 nm missed the measured one by 4 percentage points in the median, but by 19 to 28 in copper, TiN and AuAl₂, and in an earlier test by 38 in VN."}, "notes": ["The spectrum is that of independent particles, without local fields or spin–orbit coupling. The free electrons' damping isn't calculated, but taken as 0.1 eV. The transitions between bands are smeared by 0.1 eV, and their lifetimes, which would smooth peaks and dips, are left out.", "A reflectance is a flat surface's at normal incidence, and the colour is that of its mirror reflection in daylight. They and ε are means over polarisations. The film is free-standing and has that mean ε, and the sunlight is AM1.5G. The sphere is far smaller than the wavelength, and a value for a range is a mean over photon energy. The dip is the lowest clear local minimum from 390 to 750 nm, and its place is only rough.", "These are the figures of the magnetic order that is given, and can change much with that order. The plasma energy and colour can be far off if the moments are false.", "The remaining notes are on the crystal's structure and ground state.", "Without a U, r²SCAN can turn an insulating oxide or halide with moments into a metal.", "r²SCAN can give a metal moments that are too large, or that the real one lacks, and can choose the wrong order."], "caution": "Some of these results are doubtful; see the notes after them.", "values": {"unscreened_plasma_energy_of_free_electrons_eV": null, "polarisation_of_plasmon_and_onset": "none, as they are those of the mean ε", "lowest_plasmon_eV": null, "interband_onset_eV": null, "reflectance_percent": {"450 nm": 30, "550 nm": 26, "633 nm": 22, "650 nm": 21}, "permittivity_at_633_nm": {"ε1": 6.8, "ε2": 2.5}, "dip_in_reflectance": {"wavelength_nm": 700, "reflectance_percent": 20}, "interband_ε2": {"0.5 eV": 20, "0.75 eV": 7.3, "1 eV": 6.3, "1.25 eV": 7.2, "1.5 eV": 4.9, "2 eV": 2.4, "3 eV": 6.9, "5 eV": 6.4}, "colour_CIELAB": {"L*": 58, "a*": -4, "b*": -6, "C*": 7}, "sunlight_absorbed_by_an_opaque_piece_percent": 72, "daylight_through_a_10_nm_film_percent": 64, "width_of_hyperbolic_range_eV": 0.0, "absorption_of_a_small_sphere_in_water_um2_per_um3": {"400 to 700 nm": 7.8, "700 to 1350 nm": 6.6}, "mean_interband_ε2_from_800_to_2500_nm": 7.7}, "structure": {"cell": {"a": 8.992, "b": 3.053, "c": 10.681}, "sites": [["Na", "4c", 0.2379, 0.25, 0.1563], ["Rh", "4c", 0.0563, 0.25, 0.383], ["Rh", "4c", 0.0869, 0.25, 0.8975], ["O", "4c", 0.0829, 0.25, 0.5704], ["O", "4c", 0.3028, 0.25, 0.8377], ["O", "4c", 0.3829, 0.25, 0.521], ["O", "4c", 0.4683, 0.25, 0.2882]], "relaxed_in": "r²SCAN", "starting_structure": "a measured one from the Crystallography Open Database"}, "ground_state": {"method": "r²SCAN", "program": "dft", "energy_above_hull_meV_per_atom": 0, "magnetic_order": "ferromagnetic", "kind_of_order_is_decided_in_this_method": false}, "notes_on_the_results": {"notes": ["In this method it is a semimetal, whose few free carriers depend on how the Fermi level is smeared. Their plasma energy comes out about 0.4 eV (0.4 along a, 0.3 along b and 0.4 along c), which is too rough to count as a value, and the plasmon gets none either.", "Up to 8 eV, the mean ε₂ of the transitions between bands has local peaks of 6.9 at 3.1 eV and 8.6 at 6.0 eV. It is already over 1 at 0.3 eV, the lowest energy that is looked at, so no onset is given.", "At 633 nm, depending on the polarisation, it reflects 24% along a, 21% along b and 20% along c, a contrast of 4 points.", "Between 0.5 and 5 eV, a small sphere of it in water absorbs with its most prominent peak at 1.53 eV, where its cross-section for each volume is 9.2 μm² per μm³ and ε is 2.2 + 5.6i for the polarisation that absorbs most. By 5 eV that cross-section has risen further, to 30. The sphere's plasmon needs ε₁ near −3.5 and a small ε₂.", "From 6.16 eV to 6.48 eV, ε₁ is negative for one polarisation and positive for another, and that is the widest of several such stretches. But to count as hyperbolic it has to be larger in size than ε₂ in both, and no such range is 0.05 eV wide. Within that stretch it comes nearest at 6.37 eV, where ε is 0.30 + 7.3i along a, 0.24 + 8.0i along b and −0.34 + 7.3i along c.", "The remaining notes are on the crystal's structure and ground state.", "Learned potentials relaxed some other structures of this formula and put them higher, and DFT didn't calculate them, so one may still be lower.", "The magnetic order is undecided, since the lowest states are too close to rank with confidence."]}, "run_times": {"this_property": ["r²SCAN single point with independent-particle optics (28 atoms, 324 k-points, 274 bands, k·p interpolation between the k-points, spin-polarised): 4.0 min on 16 vCPUs (AMD EPYC)."]}}